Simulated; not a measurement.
{"formula": "TiVCAs", "space_group": "P6_3mc", "property": "orbital make-up of the electronic states", "method": {"name": "r²SCAN, with Löwdin's projections of the states", "program": "our DFT code", "known_error": "In our tests on 61 crystals, our DFT code and VASP agreed within 0.05 eV on a centre and 1 point on a share nine times in ten, but another choice of orbitals often changes a share by 10 to 60% of itself, and typically moves a centre by 0.1 eV, or by 0.3 for an early metal's d and 0.7 for a metal's p."}, "notes": ["Our DFT code projects the states on free atoms' orbitals, made orthogonal by Löwdin's method, and our own script averages over energy, so counts and shares are approximate.", "A shell's centre is the mean energy of the middle 80% of its filled states, over all its element's atoms, and its marks are the means around their 10% and 90% points. Its count includes its share of the bonds, so a formally empty shell has one too.", "Energies are from the Fermi level, and states are counted down to −17 eV. A shell may have gaps between its marks, so its centre is a mean and needn't be a level. Weight in a distant band can pull a mark far out, and the centre too.", "Densities of states are of both spins, and are converged to about 5%, except beside narrow peaks and in dips. Those at the Fermi level are averaged over about 0.1 eV, so beside a steep edge they take in its tail.", "The rest of the states lies in shells that aren't named, such as most elements' outer s, or in no orbital, as between the atoms. Most metals' empty p shells aren't projected on, so their neighbours' counts and shares take in part of that weight."], "values": {"filled_shells": {"Ti 3d": {"electrons_per_atom": 2.9, "centre_eV": -2.82, "lower_mark_eV": null, "upper_mark_eV": -0.5}, "V 3d": {"electrons_per_atom": 3.9, "centre_eV": -2.61, "lower_mark_eV": -6.7, "upper_mark_eV": -0.5}, "C 2p": {"electrons_per_atom": 3.4, "centre_eV": -3.9, "lower_mark_eV": -5.6, "upper_mark_eV": -2.6}, "As 4s": {"electrons_per_atom": 1.6, "centre_eV": -11.58, "lower_mark_eV": -13.3, "upper_mark_eV": -8.3}, "As 4p": {"electrons_per_atom": 3.7, "centre_eV": -3.78, "lower_mark_eV": -6.5, "upper_mark_eV": -1.2}}, "states_at_the_fermi_level_per_eV_per_atom": 0.2, "mean_states_per_eV_per_atom_in_ranges_from_the_fermi_level": {"−1.5 to 0 eV": 0.47, "−0.3 to 0 eV": 0.28, "0 to 0.3 eV": 0.24, "0 to 1.5 eV": 0.67}, "shares_at_the_fermi_level_percent": {"V 3d": 49, "Ti 3d": 36, "As 4p": 8, "C 2p": 4, "As 4s": 1, "the rest": 2}, "states_at_the_fermi_level_per_eV_per_atom_of_its_element": {"Ti 3d": 0.29, "V 3d": 0.4, "C 2p": 0.031, "As 4s": 0.009, "As 4p": 0.066}}, "structure": {"cell": {"a": 3.156, "c": 11.558}, "sites": [["Ti", "2b", "1/3", "2/3", 0], ["V", "2b", "1/3", "2/3", 0.3134], ["C", "2a", 0, 0, 0.4031], ["As", "2b", "1/3", "2/3", 0.6642]], "relaxed_in": "r²SCAN", "starting_structure": "a calculated one from the Open Quantum Materials Database"}, "ground_state": {"method": "r²SCAN", "program": "our DFT code", "energy_above_hull_meV_per_atom": 0, "magnetic_order": "none"}, "notes_on_the_results": {"notes": ["Part of Ti 3d lies far down, among the s bands, which pull its lower mark down to −7.7 eV, so that isn't given as a value.", "Within 1.5 eV of the Fermi level the density of states, per eV and atom and averaged over about 0.1 eV, is highest (1.61) at +1.45 eV. Within 1.5 eV of the Fermi level it is lowest (0.20) at +0.05 eV."]}, "run_times": {"this_property": ["Our DFT code, r²SCAN single point with density of states (8 atoms, 507 k-points, 3,456-point k-mesh for the density of states): 39 s on 4 vCPUs (AMD EPYC)."]}}